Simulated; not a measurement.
{"formula": "Sc3Mn2PdGe3", "space_group": "Amm2", "property": "Bader charges", "method": {"name": "r²SCAN, with Bader's analysis of the density", "program": "our DFT code", "known_error": "In our tests on over 100 crystals, our DFT code's and VASP's mean charges of an element differed by 0.01 e in the median, and by about 0.3 e at most, in perchlorates, where our DFT code's match a calculation with all the electrons."}, "notes": ["Sites are numbered by element in the order of the structure's list, and are given only where an element's atoms differ by 0.05 e or more.", "A Bader charge is not an oxidation state: in a salt it's usually smaller, and in an alloy it also counts how the atoms share the space.", "Our own script averages the atoms' charges, and gives any maximum of the density on a bond between two like atoms of a non-metal or metalloid to those atoms.", "Electrons between the atoms, as in an electride, count as an atom's unless the density has a maximum there.", "The remaining notes are on the crystal's structure and ground state.", "r²SCAN can give a metal moments that are too large, or that the real one lacks, and can choose the wrong order."], "values": {"mean_charges_e": {"Sc": 1.55, "Mn": 0.29, "Pd": -0.93, "Ge": -1.44}, "charges_of_unlike_sites_e": {"Ge1": -1.15, "Ge2": -1.58}, "mean_basin_volumes_Å3": {"Sc": 11.4, "Mn": 14.9, "Pd": 20.9, "Ge": 23.5}}, "structure": {"cell": {"a": 3.98, "b": 11.641, "c": 6.713}, "sites": [["Sc", "2a", 0, 0, 0], ["Sc", "4d", 0, 0.2083, 0.3588], ["Mn", "4e", 0.5, 0.1202, 0.6929], ["Pd", "2b", 0.5, 0, 0.3211], ["Ge", "2a", 0, 0, 0.5761], ["Ge", "4e", 0.5, 0.1692, 0.0686]], "relaxed_in": "r²SCAN", "starting_structure": "a calculated one from the Open Quantum Materials Database"}, "ground_state": {"method": "r²SCAN", "program": "our DFT code", "energy_above_hull_meV_per_atom": 0, "magnetic_order": "antiferromagnetic"}, "run_times": {"this_property": ["Our DFT code, r²SCAN single point with Bader charges (18 atoms, 270 k-points, spin-polarised): 64 s on 16 vCPUs (AMD EPYC)."]}}